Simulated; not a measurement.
{"formula": "CeOs4P12", "space_group": "Im-3", "property": "relaxed structure and ground state", "method": {"name": "BEEF-vdW", "program": "VASP 6.6.1", "in_general": "The crystal is relaxed with density functional theory in VASP, a plane-wave PAW code, using BEEF-vdW, a nonlocal van der Waals functional that was trained on molecules, solids and surfaces, with spin. DFT starts from a learned potential's guess (PET-MAD or PET-OMat) where that lies near the starting structure, and from the starting structure too where the guess goes far. A few collinear magnetic orders are tried wherever a moment survives, and the relaxation keeps the starting symmetry unless such an order lowers it. All this is at 0 K, for perfectly ordered crystals, without zero-point energy, spin–orbit coupling or a Hubbard U. VASP gives the energies, forces and stresses, and our own optimiser moves the atoms and the cell, with the stress corrected for the finite cutoff."}, "notes": ["Ce's 4f electrons are in the valence. Functionals often place such levels poorly, and we haven't tested BEEF-vdW on them."], "structure": {"cell": {"a": 8.123}, "sites": [["Ce", "2a", 0, 0, 0], ["Os", "8c", 0.25, 0.25, 0.25], ["P", "24g", 0, 0.1426, 0.3558]], "relaxed_in": "BEEF-vdW", "starting_structure": "a calculated one from the Materials Project", "before_relaxation": {"space_group": "Im-3", "cell": {"a": 8.084}, "sites": [["Ce", "2a", 0, 0, 0], ["Os", "8c", 0.25, 0.25, 0.25], ["P", "24g", 0, 0.143, 0.3555]]}}, "values": {"volume_Å3_per_atom": 15.76, "density_g_per_cm3": 7.89, "formation_energy_eV_per_atom": -0.595, "band_gap_eV": 0.22, "least_direct_gap_eV": 0.22, "magnetic_order": "none"}, "notes_on_the_results": {"notes": ["Relaxed CeOs₄P₁₂: space group Im-3, 17 atoms in the primitive cell, 15.76 Å³ per atom, 7.89 g/cm³", "Neighbours: Ce has 12 P at 3.11 Å and 8 Os at 3.52 Å. Os has 6 P at 2.37 Å and 2 Ce at 3.52 Å [OsP₆ octahedron, angles 83 to 97°]. P has 2 P at 2.32 and 2.34 Å, 2 Os at 2.37 Å and 1 Ce at 3.11 Å.", "Formation energy: −0.595 eV per atom, from fcc Ce (space group Fm-3m), hcp Os (space group P6_3/mmc) and black P (space group Cmce; measured enthalpies usually start from red P or else from white P, which lies higher).", "Magnetism: no moments survive from a start with parallel spins. The first, coarse run had moments, which died in the relaxation.", "Band gap (BEEF-vdW): 0.22 eV, direct, at Γ."]}, "run_times": {"this_calculation": ["VASP, BEEF-vdW single point, 3 runs (17 atoms): from 65 s (3×3×3 k-mesh, spin-polarised, light settings) to 3.3 min (128 k-points) on 32 vCPUs (AMD EPYC), summing to 7.3 min.", "The learned potential PET-OMat, finite-difference Hessian to precondition DFT's relaxation, 2 runs (17 atoms): 9 to 10 s each on 4 vCPUs (AMD EPYC).", "VASP, BEEF-vdW relaxation, 2 runs (17 atoms, 5×5×5 k-mesh, spin-polarised, 3 steps): 8.0 to 28 min each on 32 vCPUs (AMD EPYC).", "VASP, BEEF-vdW single point with band energies (17 atoms, 5×5×5 k-mesh, bands at 37 k-points): 4.0 min on 32 vCPUs (AMD EPYC).", "Together these used 25 vCPU-hours."]}}